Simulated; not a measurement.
{"material": "amorphous SiO₂/largely crystalline HfO₂ with an oxide layer of 50% La and 50% Nb", "family": "dipole layers between amorphous silica and largely crystalline hafnia", "design": {"dopant": "La", "codopant": "Nb", "share": 50}, "added_cations_1e14_per_cm2": {"La": 3.63, "Nb": 3.63}, "method": "Learned potentials made this structure. NEP89 quenched the two films, and PET-MAD relaxed them, and then, with every mass set to 25 u, melted the middle of the stack at 5000 K, held it at 3200 K for 4.5 ps, cooled it to 1400 K in 9 ps and then to 100 K, and relaxed it. r²SCAN at 500 eV (PAW, Γ point, dipole correction) then relaxed it for up to 12 steps, towards 0.12 eV/Å. Atoms tagged 0 stayed where the potentials put them, and those tagged 2 moved as one body. The undoped stacks' and crystalline oxides' values were calculated beforehand in the DFT code, with the same PAW files. A threshold shift is the vacuum step of a blank, which is the same stack with a layer of HfO₂, less this stack's.", "check_against_measurements": "This method missed its check: for six elements, differences between mean shifts were 0.32 V off, where 0.25 was allowed and predicting no change gives 0.44. That supports a large change's direction, and not its size. The other quantities are unchecked. No measured shift was compared for Nb.", "limits": "There is no silicon channel, gate metal or fixed charge, and the layer was put at the interface by hand. The potentials have no explicit long-range electrostatics. PET-MAD's energies favour large dipoles more than r²SCAN's do, so it probably exaggerates differences between layers. The slab's free faces can set its gap. The melt's height is fixed by an assumed volume for each oxide, which the added thickness mostly repeats.", "note": "This is one small glass. Its step scatters from glass to glass by 0.6 to 1.2 V, depending on the layer, so only the mean of many is a prediction. A state's shares are as the DFT code divides it among the atoms, and another division would give other shares.", "zero_of_the_shifts": "The blank only adds HfO₂ to HfO₂, which should shift nothing, yet its vacuum step lies 0.26 ± 0.05 V from that of the stack with no layer, for an unknown cause. So the zero of these shifts is unsure by about that much, and those from the blank were mostly more negative than the measured ones.", "threshold_shift_of_all_cells_V": {"mean": -0.347, "standard_error": 0.067, "cells": 127, "mean_from_the_stack_with_no_layer": -0.077}, "r2SCAN": {"vacuum_step_hafnia_less_silica_eV": -1.526, "slab_gap_eV": 3.735, "highest_filled_state_shares": {"O": 0.94, "Si": 0.01, "Hf": 0.01, "La": 0.02, "Nb": 0.01}, "lowest_empty_state_shares": {"O": 0.33, "Si": 0.0, "Hf": 0.09, "La": 0.01, "Nb": 0.56}, "threshold_shift_V": 0.188, "largest_force_left_eV_per_angstrom": 0.078, "dopants": {"La": {"effective_coordination_number": 5.78, "oxygen_bond_angstrom": 2.465, "share_of_its_oxygens_on_Si": 0.25, "share_of_its_oxygens_on_Hf": 0.5}, "Nb": {"effective_coordination_number": 4.99, "oxygen_bond_angstrom": 1.938, "share_of_its_oxygens_on_Si": 0.05, "share_of_its_oxygens_on_Hf": 0.63}}, "Si_O_Si_bridges": 45, "oxygens_on_one_Si": 6, "O_O_bonds": 0}, "structure_from_the_learned_potentials": {"cell_angstrom": [10.5, 10.5, 30.0], "elements": "O Si O O O O Si O O O Si O O O Si O O Si O Si O Si O O O Si O Si Si O Si Si O O O O Si O O O O O Si O O O O O Si Si Si Si O O O O O O O O Si O O Si Si Si O O Si O Si O Hf O O O Hf Hf Hf O O O Hf Hf O O O Hf Hf O O Hf O O O O Hf O O Hf Hf Hf O O O O O O Hf O Hf O O O O O Hf O Hf Hf O Hf O Hf O O O O O O Hf O Hf O O O O O Hf Hf O O O O O O O La O O Nb La O O La O La O O O Nb Nb Nb O O O O O", "tags": "101011110110010110111010100010111101110000100001001010100100000101101100222222211122122112121111122112221122211121212121212121212211221212111211111111111111111111111111", "positions_angstrom": [[8.049, 2.153, 13.525], [9.276, 6.598, 8.888], [1.535, 10.215, 10.665], [2.996, 5.014, 5.171], [8.991, 2.932, 10.236], [8.685, 7.911, 12.869], [0.309, 4.637, 12.72], [10.245, 0.624, 12.718], [1.563, 6.036, 6.902], [8.854, 6.438, 10.454], [0.27, 0.6, 11.164], [9.256, 2.443, 7.456], [2.486, 1.594, 8.896], [7.236, 7.467, 15.144], [8.118, 1.306, 7.345], [9.426, 0.386, 10.251], [4.375, 5.513, 12.452], [5.619, 5.34, 8.442], [3.363, 3.136, 12.68], [2.88, 0.396, 9.946], [10.483, 3.199, 13.393], [3.418, 9.474, 7.425], [2.746, 0.702, 13.402], [8.483, 7.932, 8.37], [5.364, 1.539, 13.244], [4.455, 5.193, 5.874], [5.246, 6.572, 5.512], [1.819, 4.564, 6.239], [6.713, 2.185, 12.58], [4.248, 5.209, 7.532], [3.806, 1.565, 12.61], [0.105, 3.299, 10.233], [7.522, 4.456, 16.14], [0.457, 4.585, 11.108], [0.328, 7.123, 8.835], [6.918, 6.159, 12.121], [8.588, 8.133, 14.501], [1.746, 5.159, 13.274], [0.644, 3.569, 8.743], [4.739, 2.2, 7.588], [10.146, 8.079, 6.461], [4.772, 8.794, 6.85], [8.5, 6.52, 12.043], [6.522, 4.073, 7.923], [7.016, 1.912, 6.311], [3.622, 9.763, 9.028], [6.17, 6.789, 7.97], [7.124, 1.31, 11.29], [5.922, 2.996, 6.832], [5.887, 7.631, 6.597], [8.202, 1.478, 10.121], [8.675, 8.676, 6.944], [3.869, 1.019, 11.071], [8.685, 10.321, 6.993], [0.864, 2.085, 10.935], [0.257, 4.085, 6.136], [2.465, 3.141, 6.76], [9.478, 5.537, 12.909], [2.119, 8.528, 7.278], [7.323, 1.287, 8.759], [10.026, 3.853, 7.589], [3.101, 0.407, 6.692], [5.366, 3.873, 5.572], [5.756, 5.137, 11.654], [0.922, 7.451, 7.341], [9.652, 1.836, 13.685], [6.301, 3.671, 12.082], [9.201, 5.213, 7.989], [3.309, 4.608, 13.341], [5.479, 5.257, 10.05], [3.167, 1.871, 7.44], [7.318, 8.254, 6.107], [9.609, 2.448, 23.299], [8.254, 9.452, 24.76], [3.003, 5.948, 24.77], [8.253, 5.947, 24.761], [9.622, 5.947, 23.292], [6.952, 4.195, 24.398], [9.621, 9.449, 23.291], [6.797, 5.844, 20.705], [4.056, 9.439, 21.175], [5.479, 6.083, 17.34], [1.707, 7.698, 24.399], [6.958, 7.698, 24.391], [1.495, 5.992, 20.944], [8.195, 0.712, 22.809], [5.804, 2.45, 24.827], [10.325, 9.242, 19.119], [7.863, 7.7, 20.75], [2.945, 4.19, 22.818], [10.047, 1.36, 15.181], [1.699, 0.7, 24.406], [6.942, 1.223, 16.036], [3.551, 1.268, 16.044], [6.679, 0.771, 19.168], [9.369, 5.876, 21.17], [5.406, 9.525, 19.474], [0.551, 2.448, 24.829], [5.474, 4.196, 23.014], [5.369, 2.389, 19.571], [2.713, 4.228, 20.685], [4.369, 5.948, 23.297], [0.226, 4.196, 23.016], [5.814, 5.953, 24.819], [1.27, 2.27, 17.379], [6.83, 9.494, 20.955], [2.958, 7.7, 22.815], [5.473, 0.702, 23.015], [4.357, 2.449, 23.306], [6.807, 2.466, 21.015], [2.725, 0.714, 20.763], [4.009, 5.962, 21.111], [5.815, 9.447, 24.821], [2.524, 6.293, 16.862], [5.484, 7.7, 23.003], [9.428, 4.315, 19.192], [6.952, 0.701, 24.398], [4.037, 2.515, 21.199], [4.369, 9.45, 23.299], [8.712, 0.338, 16.432], [2.995, 2.451, 24.787], [2.647, 7.775, 20.648], [8.196, 4.189, 22.81], [8.029, 4.128, 20.715], [0.562, 5.952, 24.823], [5.208, 9.598, 17.399], [3.003, 9.451, 24.771], [1.594, 2.338, 20.4], [0.225, 0.702, 23.016], [2.944, 0.712, 22.82], [5.248, 6.112, 19.328], [9.87, 0.718, 19.375], [1.7, 4.195, 24.406], [8.246, 2.45, 24.778], [9.324, 9.365, 21.073], [0.236, 7.699, 23.006], [1.238, 7.532, 19.006], [8.209, 7.7, 22.805], [8.132, 0.736, 20.673], [0.117, 2.586, 18.892], [8.827, 2.202, 17.543], [0.561, 9.445, 24.822], [5.275, 2.599, 17.424], [10.355, 6.074, 17.481], [8.699, 9.43, 17.771], [2.129, 8.233, 15.25], [8.578, 9.714, 14.809], [3.044, 3.733, 16.977], [4.812, 9.538, 14.811], [3.769, 4.754, 14.878], [7.16, 3.052, 17.148], [1.71, 0.116, 15.242], [0.779, 9.321, 17.238], [6.868, 3.881, 18.902], [4.429, 7.171, 15.596], [4.079, 0.746, 19.307], [7.986, 6.68, 17.138], [1.437, 4.435, 19.02], [6.575, 7.772, 19.116], [4.14, 4.202, 19.218], [1.065, 7.46, 16.631], [5.137, 0.318, 16.013], [0.131, 5.893, 19.503], [9.845, 7.498, 15.402], [1.566, 9.608, 20.39], [9.324, 2.488, 21.14], [4.04, 7.778, 19.234], [9.233, 7.435, 19.28]]}, "structure_after_r2SCAN": {"cell_angstrom": [10.5, 10.5, 30.0], "elements": "O Si O O O O Si O O O Si O O O Si O O Si O Si O Si O O O Si O Si Si O Si Si O O O O Si O O O O O Si O O O O O Si Si Si Si O O O O O O O O Si O O Si Si Si O O Si O Si O Hf O O O Hf Hf Hf O O O Hf Hf O O O Hf Hf O O Hf O O O O Hf O O Hf Hf Hf O O O O O O Hf O Hf O O O O O Hf O Hf Hf O Hf O Hf O O O O O O Hf O Hf O O O O O Hf Hf O O O O O O O La O O Nb La O O La O La O O O Nb Nb Nb O O O O O", "tags": "101011110110010110111010100010111101110000100001001010100100000101101100222222211122122112121111122112221122211121212121212121212211221212111211111111111111111111111111", "positions_angstrom": [[7.994, 2.136, 13.486], [9.276, 6.598, 8.888], [1.536, 10.198, 10.636], [2.996, 5.014, 5.171], [8.973, 2.881, 10.252], [8.567, 7.878, 12.813], [0.26, 4.608, 12.703], [10.209, 0.6, 12.675], [1.563, 6.036, 6.902], [8.826, 6.415, 10.44], [0.266, 0.576, 11.128], [9.256, 2.443, 7.456], [2.486, 1.594, 8.896], [7.029, 7.457, 15.052], [8.118, 1.306, 7.345], [9.436, 0.346, 10.198], [4.335, 5.43, 12.43], [5.619, 5.34, 8.442], [3.291, 3.065, 12.681], [2.877, 0.392, 9.934], [10.44, 3.166, 13.379], [3.418, 9.474, 7.425], [2.673, 0.607, 13.281], [8.483, 7.932, 8.37], [5.311, 1.467, 13.234], [4.455, 5.193, 5.874], [5.246, 6.572, 5.512], [1.819, 4.564, 6.239], [6.656, 2.101, 12.539], [4.248, 5.209, 7.532], [3.76, 1.506, 12.579], [0.081, 3.273, 10.222], [7.256, 4.384, 16.03], [0.404, 4.564, 11.094], [0.328, 7.123, 8.835], [6.893, 6.032, 12.115], [8.391, 8.123, 14.432], [1.702, 5.123, 13.24], [0.644, 3.569, 8.743], [4.739, 2.2, 7.588], [10.146, 8.079, 6.461], [4.772, 8.794, 6.85], [8.45, 6.467, 12.023], [6.522, 4.073, 7.923], [7.016, 1.912, 6.311], [3.622, 9.763, 9.028], [6.17, 6.789, 7.97], [7.125, 1.193, 11.291], [5.922, 2.996, 6.832], [5.887, 7.631, 6.597], [8.197, 1.423, 10.124], [8.675, 8.676, 6.944], [3.886, 1.02, 11.031], [8.685, 10.321, 6.993], [0.855, 2.064, 10.914], [0.257, 4.085, 6.136], [2.465, 3.141, 6.76], [9.448, 5.522, 12.91], [2.119, 8.528, 7.278], [7.323, 1.287, 8.759], [10.026, 3.853, 7.589], [3.101, 0.407, 6.692], [5.366, 3.873, 5.572], [5.712, 5.054, 11.628], [0.922, 7.451, 7.341], [9.592, 1.808, 13.638], [6.214, 3.556, 11.986], [9.201, 5.213, 7.989], [3.251, 4.545, 13.307], [5.434, 5.244, 10.036], [3.167, 1.871, 7.44], [7.318, 8.254, 6.107], [9.284, 2.408, 23.208], [7.929, 9.412, 24.668], [2.678, 5.908, 24.678], [7.928, 5.908, 24.67], [9.296, 5.907, 23.201], [6.627, 4.155, 24.307], [9.296, 9.409, 23.199], [6.525, 5.804, 20.597], [3.762, 9.396, 21.09], [5.272, 6.037, 17.267], [1.382, 7.658, 24.308], [6.633, 7.658, 24.299], [1.204, 5.934, 20.899], [7.87, 0.672, 22.718], [5.479, 2.41, 24.736], [10.086, 9.215, 19.008], [7.594, 7.675, 20.646], [2.62, 4.15, 22.727], [9.946, 1.275, 15.123], [1.374, 0.66, 24.315], [6.714, 1.163, 15.948], [3.278, 1.175, 15.959], [6.43, 0.733, 19.07], [9.08, 5.842, 21.083], [5.131, 9.482, 19.386], [0.226, 2.408, 24.737], [5.149, 4.156, 22.923], [5.1, 2.338, 19.479], [2.441, 4.175, 20.593], [4.044, 5.908, 23.205], [-0.1, 4.156, 22.925], [5.488, 5.913, 24.728], [1.024, 2.242, 17.341], [6.544, 9.462, 20.87], [2.633, 7.66, 22.724], [5.148, 0.662, 22.923], [4.032, 2.41, 23.214], [6.511, 2.425, 20.933], [2.445, 0.67, 20.668], [3.718, 5.926, 21.01], [5.49, 9.407, 24.729], [2.328, 6.207, 16.832], [5.159, 7.66, 22.911], [9.144, 4.297, 19.097], [6.627, 0.661, 24.307], [3.751, 2.471, 21.107], [4.044, 9.41, 23.207], [8.515, 0.332, 16.305], [2.67, 2.411, 24.696], [2.382, 7.729, 20.559], [7.871, 4.149, 22.719], [7.738, 4.084, 20.615], [0.237, 5.912, 24.732], [4.972, 9.559, 17.322], [2.678, 9.411, 24.679], [1.312, 2.292, 20.326], [-0.1, 0.662, 22.924], [2.619, 0.672, 22.729], [4.988, 6.081, 19.231], [9.609, 0.678, 19.295], [1.375, 4.155, 24.314], [7.92, 2.41, 24.687], [9.036, 9.322, 20.971], [-0.089, 7.659, 22.915], [0.994, 7.46, 18.953], [7.884, 7.66, 22.714], [7.851, 0.693, 20.575], [-0.159, 2.559, 18.811], [8.598, 2.175, 17.429], [0.236, 9.406, 24.731], [5.018, 2.507, 17.317], [10.138, 6.017, 17.391], [8.529, 9.402, 17.617], [1.909, 8.069, 15.136], [8.357, 9.713, 14.686], [2.799, 3.654, 16.895], [4.547, 9.483, 14.756], [3.675, 4.694, 14.851], [6.903, 2.992, 17.051], [1.551, -0.088, 15.046], [0.652, 9.229, 17.176], [6.613, 3.81, 18.807], [4.237, 7.096, 15.512], [3.813, 0.7, 19.222], [7.786, 6.634, 17.034], [1.163, 4.396, 18.963], [6.322, 7.744, 19.024], [3.885, 4.151, 19.126], [0.869, 7.367, 16.586], [4.897, 0.278, 15.938], [-0.137, 5.851, 19.459], [9.62, 7.492, 15.361], [1.297, 9.567, 20.288], [9.032, 2.457, 21.046], [3.782, 7.744, 19.147], [8.989, 7.405, 19.191]]}, "run_times": ["melt and quench of 2 cells with the learned potential PET-MAD, 64 runs (168 atoms): 2,417 to 5,120 s each on 4 vCPUs (AMD EPYC, Intel Xeon).", "r²SCAN relaxation, 127 runs (168 atoms): 125 to 1,059 s each on 16 vCPUs (AMD EPYC, Intel Xeon).", "HSE06 single point, 4 runs (168 atoms): 414 to 1,059 s each on 16 vCPUs (AMD EPYC, Intel Xeon)."]}